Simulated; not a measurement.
{"formula": "NiPtAl2", "space_group": "P4/mmm", "property": "orbital make-up of the electronic states", "method": {"name": "r²SCAN, with Löwdin's projections of the states", "program": "our DFT code", "known_error": "In our tests on 61 crystals, our DFT code and VASP agreed within 0.05 eV on a centre and 1 point on a share nine times in ten, but another choice of orbitals often changes a share by 10 to 60% of itself, and typically moves a centre by 0.1 eV, or by 0.3 for an early metal's d and 0.7 for a metal's p."}, "notes": ["Our DFT code projects the states on free atoms' orbitals, made orthogonal by Löwdin's method, and our own script averages over energy, so counts and shares are approximate.", "A shell's centre is the mean energy of the middle 80% of its filled states, over all its element's atoms, and its marks are the means around their 10% and 90% points. Its count includes its share of the bonds, so a formally empty shell has one too.", "Energies are from the Fermi level, and states are counted down to −12 eV, or −17 for Al 3p. A shell may have gaps between its marks, so its centre is a mean and needn't be a level. Weight in a distant band can pull a mark far out, and the centre too.", "Densities of states are of both spins, and are converged to about 5%, except beside narrow peaks and in dips. Those at the Fermi level are averaged over about 0.1 eV, so beside a steep edge they take in its tail.", "The rest of the states lies in shells that aren't named, such as most elements' outer s, or in no orbital, as between the atoms. Most metals' empty p shells aren't projected on, so their neighbours' counts and shares take in part of that weight.", "These states are calculated without spin–orbit coupling, which would split Pt 5d."], "caution": "The crystal's structure or ground state is in some doubt; see the notes after the results.", "structure": {"cell": {"a": 4.067, "c": 3.193}, "sites": [["Ni", "1a", 0, 0, 0], ["Pt", "1c", 0.5, 0.5, 0], ["Al", "2e", 0, 0.5, 0.5]], "relaxed_in": "r²SCAN", "starting_structure": "a calculated one from the Alexandria database"}, "values": {"filled_shells": {"Ni 3d": {"electrons_per_atom": 9.0, "centre_eV": -2.18, "lower_mark_eV": -3.7, "upper_mark_eV": -1.0}, "Pt 5d": {"electrons_per_atom": 9.1, "centre_eV": -4.77, "lower_mark_eV": -6.8, "upper_mark_eV": -2.2}, "Al 3p": {"electrons_per_atom": 2.3, "centre_eV": -4.93, "lower_mark_eV": -9.0, "upper_mark_eV": -1.3}}, "states_at_the_fermi_level_per_eV_per_atom": 0.4, "mean_states_per_eV_per_atom_in_ranges_from_the_fermi_level": {"−1.5 to 0 eV": 0.42, "−0.3 to 0 eV": 0.46, "0 to 0.3 eV": 0.36, "0 to 1.5 eV": 0.27}, "shares_at_the_fermi_level_percent": {"Ni 3d": 36, "Al 3p": 31, "Pt 5d": 18, "the rest": 14}, "states_at_the_fermi_level_per_eV_per_atom_of_its_element": {"Ni 3d": 0.58, "Pt 5d": 0.29, "Al 3p": 0.25}}, "ground_state": {"method": "r²SCAN", "program": "our DFT code", "energy_above_hull_meV_per_atom": 73, "magnetic_order": "none"}, "notes_on_the_results": {"notes": ["Within 1.5 eV of the Fermi level the density of states, per eV and atom and averaged over about 0.1 eV, is highest (0.65) at −0.40 eV. It stays above half of that from −0.68 to +0.28 eV. Within 1.5 eV of the Fermi level it is lowest (0.21) at the upper end of that range.", "The remaining notes are on the crystal's structure and ground state.", "Another structure of this formula, one from Alexandria in space group Fm-3m, lies 34 meV per atom below the crystal."]}, "run_times": {"this_property": ["Our DFT code, r²SCAN single point with density of states (4 atoms, 891 k-points, 5,376-point k-mesh for the density of states): 35 s on 4 vCPUs (Intel Xeon)."]}}